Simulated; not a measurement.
{"formula": "Bi14O16(SeO4)5", "space_group": "C2", "property": "electric field gradients and quadrupole couplings", "method": {"name": "r²SCAN", "program": "dft", "known_error": "In our tests on 74 crystals, 83 quadrupole couplings of various elements lay typically 10% from the measured ones, and within 25% four times in five, though small ones can be far off."}, "notes": ["The gradients are for atoms at rest. Vzz is the tensor's principal value of largest size. A coupling is the size of eQVzz/h, for the isotope's tabulated quadrupole moment Q (Stone, IAEA, INDC(NDS)-0833, 2021, and for Bi arXiv:2503.19488). A site's number counts its element's sites in the structure's order. The gradients are calculated with harder PAW data than usual, which can change the gradients at elements other than Bi by about a tenth.", "Spin–orbit coupling is left out, which can move the gradients at and beside Bi. In our tests it moved some heavy elements' by next to nothing, and Bi's in Bi₂Se₃ by over half.", "The remaining notes are on the crystal's structure and ground state.", "With spin–orbit coupling a gap in r²SCAN is usually too narrow, so it needn't be nearer the real one than the gap without."], "caution": "Some of these results are doubtful; see the notes after them.", "structure": {"cell": {"a": 35.095, "b": 5.72, "c": 8.316, "beta": 101.44}, "sites": [["Bi", "4c", 0.0262, 0.0028, 0.3217], ["Bi", "4c", 0.0513, 0.499, 0.6129], ["Bi", "4c", 0.1021, 0.4945, 0.2621], ["Bi", "4c", 0.1314, 0.9895, 0.5538], ["Bi", "4c", 0.1788, 0.0031, 0.2172], ["Bi", "4c", 0.2107, 0.5707, 0.5323], ["Bi", "4c", 0.2441, 0, 0.8178], ["Se", "2a", 0, 0.4949, 0], ["Se", "4c", 0.0796, 0.0038, 0.938], ["Se", "4c", 0.1682, 0.5238, 0.893], ["O", "2b", 0, 0.2317, 0.5], ["O", "2b", 0, 0.7249, 0.5], ["O", "4c", 0.0132, 0.3366, 0.8538], ["O", "4c", 0.0356, 0.6575, 0.1016], ["O", "4c", 0.0443, 0.8658, 0.8116], ["O", "4c", 0.0669, 0.1319, 0.0991], ["O", "4c", 0.0732, 0.2731, 0.4307], ["O", "4c", 0.0778, 0.7592, 0.4444], ["O", "4c", 0.0967, 0.1939, 0.823], ["O", "4c", 0.1139, 0.8183, 0.0203], ["O", "4c", 0.1344, 0.5819, 0.7304], ["O", "4c", 0.1479, 0.2227, 0.3695], ["O", "4c", 0.1519, 0.7395, 0.3828], ["O", "4c", 0.1575, 0.4089, 0.0602], ["O", "4c", 0.1938, 0.7643, 0.9525], ["O", "4c", 0.1997, 0.9244, 0.6181], ["O", "4c", 0.1992, 0.3426, 0.8296], ["O", "4c", 0.2295, 0.7376, 0.3308], ["O", "4c", 0.232, 0.2197, 0.3066]], "relaxed_in": "r²SCAN", "starting_structure": "a guess, made by putting other elements into another crystal's structure, and relaxing or resizing it with learned potentials"}, "values": {"sites": {"Bi1": {"Vzz_1e21_V_per_m2": 14.6, "asymmetry": 0.89, "Vzz_axis": "towards a neighbouring O", "isotope": "209Bi", "quadrupole_coupling_size_MHz": 149, "highest_NQR_line_MHz": 23.2}, "Bi2": {"Vzz_1e21_V_per_m2": 22.5, "asymmetry": 0.5, "Vzz_axis": "at 89° to its shortest bond (to O)", "isotope": "209Bi", "quadrupole_coupling_size_MHz": 230, "highest_NQR_line_MHz": 37.5}, "Bi3": {"Vzz_1e21_V_per_m2": -13.1, "asymmetry": 0.73, "Vzz_axis": "at 26° to its shortest bond (to O)", "isotope": "209Bi", "quadrupole_coupling_size_MHz": 134, "highest_NQR_line_MHz": 21.3}, "Bi4": {"Vzz_1e21_V_per_m2": -39.7, "asymmetry": 0.56, "Vzz_axis": "at 46° to its shortest bond (to O)", "isotope": "209Bi", "quadrupole_coupling_size_MHz": 405, "highest_NQR_line_MHz": 65.8}, "Bi5": {"Vzz_1e21_V_per_m2": 23.7, "asymmetry": 0.65, "Vzz_axis": "at 75° to its shortest bond (to O)", "isotope": "209Bi", "quadrupole_coupling_size_MHz": 242, "highest_NQR_line_MHz": 38.8}, "Bi6": {"Vzz_1e21_V_per_m2": -46.3, "asymmetry": 0.46, "Vzz_axis": "at 39° to its shortest bond (to O)", "isotope": "209Bi", "quadrupole_coupling_size_MHz": 472, "highest_NQR_line_MHz": 77.4}, "Bi7": {"Vzz_1e21_V_per_m2": -69.0, "asymmetry": 0.24, "Vzz_axis": "at 32° to its shortest bond (to O)", "isotope": "209Bi", "quadrupole_coupling_size_MHz": 704, "highest_NQR_line_MHz": 117}, "Se1": {"Vzz_1e21_V_per_m2": -2.06, "asymmetry": 0.16}, "Se2": {"Vzz_1e21_V_per_m2": -2.64, "asymmetry": 0.57}, "Se3": {"Vzz_1e21_V_per_m2": -3.81, "asymmetry": 0.57}, "O1": {"Vzz_1e21_V_per_m2": 0.82, "asymmetry": 0.92, "isotope": "17O", "quadrupole_coupling_size_MHz": 0.51, "highest_NQR_line_MHz": 0.137}, "O2": {"Vzz_1e21_V_per_m2": -2.24, "asymmetry": 0.36, "isotope": "17O", "quadrupole_coupling_size_MHz": 1.39, "highest_NQR_line_MHz": 0.406}, "O3": {"Vzz_1e21_V_per_m2": 17.6, "asymmetry": 0.29, "isotope": "17O", "quadrupole_coupling_size_MHz": 10.9, "highest_NQR_line_MHz": 3.22}, "O4": {"Vzz_1e21_V_per_m2": 17.3, "asymmetry": 0.27, "isotope": "17O", "quadrupole_coupling_size_MHz": 10.7, "highest_NQR_line_MHz": 3.17}, "O5": {"Vzz_1e21_V_per_m2": 17.6, "asymmetry": 0.28, "isotope": "17O", "quadrupole_coupling_size_MHz": 10.9, "highest_NQR_line_MHz": 3.22}, "O6": {"Vzz_1e21_V_per_m2": 17.7, "asymmetry": 0.3, "isotope": "17O", "quadrupole_coupling_size_MHz": 10.9, "highest_NQR_line_MHz": 3.22}, "O7": {"Vzz_1e21_V_per_m2": -3.1, "asymmetry": 0.32, "isotope": "17O", "quadrupole_coupling_size_MHz": 1.92, "highest_NQR_line_MHz": 0.565}, "O8": {"Vzz_1e21_V_per_m2": 1.04, "asymmetry": 0.98, "isotope": "17O", "quadrupole_coupling_size_MHz": 0.643, "highest_NQR_line_MHz": 0.171}, "O9": {"Vzz_1e21_V_per_m2": 17.1, "asymmetry": 0.13, "isotope": "17O", "quadrupole_coupling_size_MHz": 10.6, "highest_NQR_line_MHz": 3.16}, "O10": {"Vzz_1e21_V_per_m2": 16.6, "asymmetry": 0.14, "isotope": "17O", "quadrupole_coupling_size_MHz": 10.3, "highest_NQR_line_MHz": 3.08}, "O11": {"Vzz_1e21_V_per_m2": 18.4, "asymmetry": 0.11, "isotope": "17O", "quadrupole_coupling_size_MHz": 11.4, "highest_NQR_line_MHz": 3.4}, "O12": {"Vzz_1e21_V_per_m2": -5.48, "asymmetry": 0.15, "isotope": "17O", "quadrupole_coupling_size_MHz": 3.39, "highest_NQR_line_MHz": 1.01}, "O13": {"Vzz_1e21_V_per_m2": -2.09, "asymmetry": 0.5, "isotope": "17O", "quadrupole_coupling_size_MHz": 1.29, "highest_NQR_line_MHz": 0.371}, "O14": {"Vzz_1e21_V_per_m2": 18.3, "asymmetry": 0.1, "isotope": "17O", "quadrupole_coupling_size_MHz": 11.4, "highest_NQR_line_MHz": 3.4}, "O15": {"Vzz_1e21_V_per_m2": 16.8, "asymmetry": 0.1, "isotope": "17O", "quadrupole_coupling_size_MHz": 10.4, "highest_NQR_line_MHz": 3.11}, "O16": {"Vzz_1e21_V_per_m2": -6.4, "asymmetry": 0.67, "isotope": "17O", "quadrupole_coupling_size_MHz": 3.96, "highest_NQR_line_MHz": 1.11}, "O17": {"Vzz_1e21_V_per_m2": 16.6, "asymmetry": 0.06, "isotope": "17O", "quadrupole_coupling_size_MHz": 10.3, "highest_NQR_line_MHz": 3.08}, "O18": {"Vzz_1e21_V_per_m2": -5.9, "asymmetry": 0.54, "isotope": "17O", "quadrupole_coupling_size_MHz": 3.65, "highest_NQR_line_MHz": 1.04}, "O19": {"Vzz_1e21_V_per_m2": -5.19, "asymmetry": 0.52, "isotope": "17O", "quadrupole_coupling_size_MHz": 3.21, "highest_NQR_line_MHz": 0.919}}}, "ground_state": {"method": "r²SCAN", "program": "dft", "energy_above_hull_meV_per_atom": 0, "magnetic_order": "none"}, "notes_on_the_results": {"notes": ["By Löwdin's projections, Bi4's p orbital along the axis of Vzz holds 0.61 electrons, and the two across it 0.50 each on average; Bi6's p orbital along the axis of Vzz holds 0.63 electrons, and the two across it 0.50 each on average; Bi7's p orbital along the axis of Vzz holds 0.70 electrons, and the two across it 0.51 each on average. These counts move charge from anions to cations, so they compare only between sites with like neighbours, and to about 0.03 electron. In our tests an imbalance of under 0.2 electron followed the gradient poorly.", "Where the asymmetry is near 1, Vzz's sign and axis say little.", "The remaining notes are on the crystal's structure and ground state.", "The ground state's band edges weren't searched for again with spin–orbit coupling, so its gap with that may be too wide.", "Without spin–orbit coupling, a wide gap in r²SCAN of an oxide of Bi is typically within about 10% of the measured edge of absorption."]}, "run_times": {"this_property": ["r²SCAN single point with electric field gradients (55 atoms, 60 k-points, 800 eV cutoff): 2.3 min on 16 vCPUs (AMD EPYC).", "r²SCAN single point (55 atoms, 60 k-points): 80 s on 16 vCPUs (AMD EPYC).", "Together these used 58 vCPU-minutes."]}}